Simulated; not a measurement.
{"material": "Cr(110) on Ta₂C(0001) (anti-CdI₂ structure)", "family": "metal films on conducting carbides and nitrides", "design": {"metal": "Cr(110)", "substrate": "Ta2C(0001)"}, "interface": "Cr(110) on Ta₂C(0001) (anti-CdI₂ structure)", "metal_structure": "bcc", "model": "A clean film on a clean face, at 0 K. It is strained to a common cell with at least six of its atoms to a layer, and never to a smaller one or a multiple of that, even where the two lattices match, so it usually meets the face at many different sites. The work of adhesion is the work to part them, or twice the metal's surface energy if that is less. The contact angle follows from it by the Young–Dupré equation.", "method": "r²SCAN+rVV10 with PAW at 450 eV, in our DFT code. The learned potential PET-MAD searched for the face's reconstruction and the film's placing, and DFT relaxed the lowest that it found, with the ceramic's lower half held and the film's outer layers rigid. There is no dipole correction. The metal's surface energy is for the film's own strain, by r²SCAN+rVV10 in our DFT code, with its own PAW datasets and a smooth cutoff centred on 480 eV. The crystal was strained in the plane as the film is, and its planes' spacing was relaxed. A slab of eight such planes, with one cell in the plane and so no room to reconstruct, was relaxed, and counted from that crystal. With no strain that method gives 3.13 J/m², against 3.13 at 450 eV in our DFT code. Each material's crystal, the ceramic's surface energy and an insulator's band edges were calculated once beforehand, and aren't among this design's timed runs. The crystals and edges are from our DFT code, and a surface energy whose method isn't given above is from our DFT code.", "check_against_measurements": {"summary": "The work of adhesion was compared with published wetting, mostly read at second hand (Samsonov 1980, Xiao 1996, Nicholas 1998, Frage 2002, and others). Nearly all is of liquid drops, whose works were divided by 0.78, the median ratio of the liquids' measured tensions to the calculated surface energies. Only six pairs on these crystals were scored, too few for a verdict. Changes between Ag, Cu, Co and Ni on TiN were 0.89 J/m² off, against 1.68 for predicting none. The one change of substrate was 2.7 J/m² off, against a single doubtful angle for Co on ZrN, so the least change is supported only for a change of metal. On TiN and TiC, Ag, Cu, Co and Sn came out 0.5 to 1.2 J/m² too high. Pairs that reacted in the laboratory or were disputed were left out, though some are allowed here, such as Co on TiC. The angle was not scored, and the height is unchecked. Those six are all on the rock salt structure. Two that were found later, Cu on Mo₂C and Ag on Ti₂SnC, were missed by 0.1 and 0.2 J/m². The second was calculated to wet fully, so its value is just twice silver's surface energy. The other structures are unchecked, as are films of Sb, Bi and compounds.", "properties": {"work of adhesion": {"bar": "missed, with an error in a change of 1.30 J/m² where at most 0.45 was allowed, on 4 independent changes where 8 were needed", "least_change_taken_as_resolved": "1.5 J/m²"}}}, "warnings": ["This method makes chromium far too magnetic, with 2.4 to 2.8 μB inside test films and a lattice constant of 2.945 Å in our DFT code, and 2.7 μB and 2.950 Å for the crystal in VASP, against a measured 0.62 μB and 2.884 Å (as quoted by Harris-Lee et al. 2021, arXiv:2103.02532). Held nonmagnetic, in cells of other strains, its surface energy was a quarter higher, and its work to part about 0.1 J/m² higher on three oxides and 1.0 higher on one nitride. So its values needn't be real chromium's.", "The pair was screened for reactions by a potential with no spin, which can miss this metal's."], "caution": "Some of these results are doubtful; see the notes after them.", "work_of_adhesion_J_per_m2": 5.35, "work_to_part_J_per_m2": 5.35, "work_to_part_before_sides_relax_J_per_m2": 5.53, "work_to_part_by_PET_MAD_J_per_m2": 5.73, "given_back_as_sides_relax_J_per_m2": {"film": 0.1, "ceramic": 0.07}, "contact_angle_degrees": 54, "metal_surface_energy_J_per_m2": 3.37, "ceramic_surface_energy_mean_of_both_faces_J_per_m2": 3.41, "first_layer_above_highest_ceramic_atom_angstrom": 2.31, "first_layer_to_nearest_ceramic_atom": {"Cr–Ta": {"least_angstrom": 2.6, "mean_angstrom": 2.71, "film_atoms": 16, "film_atoms_near_the_least": 16, "near_means_within_angstrom": 0.35}, "Cr–C": {"least_angstrom": 3.65, "mean_angstrom": 3.83, "film_atoms": 16, "film_atoms_near_the_least": 15, "near_means_within_angstrom": 0.35}}, "in_the_top_angstrom_of_a_cell_of_the_bare_face": "1 Ta", "area_angstrom2": 91.7, "film_principal_strains": [-0.0017, -0.0638], "angle_as_laid_between_film_shortest_in_plane_bond_and_face_shortest_repeat_degrees": 7.6, "k_mesh": [3, 2, 1], "crystals": ["Ta₂C is indexed in P-3m1, with a = 3.103 Å, c = 4.933 Å, as DFT relaxed it. It started from the Crystallography Open Database's entry 8101059, which PET-MAD relaxed first."], "structure_relaxed_by_PET_MAD": {"cell_angstrom": [[-7.757, 2.687, 0.0], [-3.103, -10.748, 0.0], [0.0, 0.0, 26.772]], "elements": ["Ta", "Ta", "Ta", "Ta", "Ta", "Ta", "Ta", "Ta", "Ta", "Ta", "Ta", "C", "C", "C", "C", "C", "C", "C", "C", "C", "C", "C", "Ta", "Ta", "Ta", "Ta", "Ta", "Ta", "Ta", "Ta", "Ta", "Ta", "Ta", "Ta", "Ta", "Ta", "Ta", "Ta", "Ta", "Ta", "Ta", "Ta", "Ta", "Ta", "C", "C", "C", "C", "C", "C", "C", "C", "C", "C", "C", "Ta", "Ta", "Ta", "Ta", "Ta", "Ta", "Ta", "Ta", "Ta", "Ta", "Ta", "Cr", "Cr", "Cr", "Cr", "Cr", "Cr", "Cr", "Cr", "Cr", "Cr", "Cr", "Cr", "Cr", "Cr", "Cr", "Cr", "Cr", "Cr", "Cr", "Cr", "Cr", "Cr", "Cr", "Cr", "Cr", "Cr", "Cr", "Cr", "Cr", "Cr", "Cr", "Cr", "Cr", "Cr", "Cr", "Cr", "Cr", "Cr", "Cr", "Cr", "Cr", "Cr", "Cr", "Cr", "Cr", "Cr", "Cr", "Cr", "Cr", "Cr", "Cr", "Cr", "Cr", "Cr", "Cr", "Cr", "Cr", "Cr", "Cr", "Cr", "Cr", "Cr", "Cr", "Cr"], "positions_angstrom": [[-6.204, -7.166, 5.5], [-9.307, -7.166, 5.5], [-4.653, -4.479, 5.5], [-7.756, -4.479, 5.5], [-3.101, -7.166, 5.5], [-3.101, -1.792, 5.5], [-6.204, -1.792, 5.5], [-1.55, -4.479, 5.5], [-4.653, -9.854, 5.5], [-4.653, 0.895, 5.5], [-7.756, 0.895, 5.5], [-4.654, -8.062, 6.71], [-7.756, -8.062, 6.71], [-3.102, -5.375, 6.71], [-6.205, -5.375, 6.71], [-9.308, -5.375, 6.71], [-1.551, -2.688, 6.71], [-4.654, -2.688, 6.71], [-7.756, -2.688, 6.71], [-7.756, 2.687, 6.71], [-3.102, -0.0, 6.71], [-6.205, -0.0, 6.71], [-7.757, -6.27, 7.956], [-3.103, -8.957, 7.956], [-6.206, -3.583, 7.956], [-9.308, -3.583, 7.956], [-4.654, -6.27, 7.956], [-4.654, -0.896, 7.956], [-7.757, -0.896, 7.956], [-3.103, -3.583, 7.956], [-6.206, -8.957, 7.956], [-6.206, 1.791, 7.956], [-1.551, -0.896, 7.956], [-6.195, -7.168, 10.376], [-9.298, -7.154, 10.377], [-4.655, -4.469, 10.378], [-7.757, -4.462, 10.394], [-3.096, -7.15, 10.373], [-3.098, -1.784, 10.406], [-6.224, -1.788, 10.417], [-1.541, -4.45, 10.414], [-4.64, -9.858, 10.389], [-4.649, 0.887, 10.392], [-7.752, 0.89, 10.424], [-4.647, -8.045, 11.621], [-7.734, -8.068, 11.597], [-3.11, -5.354, 11.641], [-6.207, -5.379, 11.615], [-9.3, -5.375, 11.624], [-1.536, -2.66, 11.689], [-4.667, -2.701, 11.64], [-7.764, -2.684, 11.686], [-3.071, -10.725, 11.65], [-3.095, 0.004, 11.633], [-6.201, -0.007, 11.665], [-7.741, -6.315, 12.884], [-3.111, -8.9, 12.895], [-6.208, -3.641, 12.929], [-9.356, -3.599, 12.876], [-4.662, -6.242, 12.909], [-4.648, -0.918, 12.892], [-7.75, -0.9, 13.018], [-3.102, -3.547, 12.898], [-6.181, -8.965, 12.907], [-6.151, 1.809, 12.868], [-1.53, -0.82, 12.934], [-10.793, -4.338, 15.175], [-14.641, -2.761, 15.191], [-11.755, -7.058, 15.191], [-15.589, -5.497, 15.196], [-12.453, -9.822, 15.284], [-16.392, -8.126, 15.227], [-13.075, -12.45, 15.215], [-17.016, -10.736, 15.27], [-12.319, -2.145, 15.176], [-8.394, -3.552, 15.233], [-13.198, -4.904, 15.123], [-9.308, -6.273, 15.137], [-14.061, -7.664, 15.199], [-10.221, -8.971, 15.224], [-14.726, -10.277, 15.169], [-10.859, -11.629, 15.506], [-12.77, -3.58, 17.146], [-8.896, -4.924, 17.196], [-13.603, -6.239, 17.156], [-9.723, -7.579, 17.199], [-14.373, -8.929, 17.19], [-10.484, -10.261, 17.288], [-15.098, -11.643, 17.182], [-11.23, -12.994, 17.284], [-10.448, -2.929, 17.186], [-14.307, -1.562, 17.2], [-11.247, -5.592, 17.137], [-15.131, -4.227, 17.146], [-12.062, -8.26, 17.202], [-15.928, -6.891, 17.2], [-12.837, -10.961, 17.262], [-16.634, -9.613, 17.261], [-10.858, -4.238, 19.19], [-14.737, -2.894, 19.19], [-11.634, -6.925, 19.19], [-15.513, -5.582, 19.19], [-12.41, -9.612, 19.19], [-16.288, -8.269, 19.19], [-13.186, -12.299, 19.19], [-17.064, -10.956, 19.19], [-12.41, -2.222, 19.19], [-8.531, -3.566, 19.19], [-13.186, -4.91, 19.19], [-9.307, -6.253, 19.19], [-13.961, -7.597, 19.19], [-10.083, -8.94, 19.19], [-14.737, -10.284, 19.19], [-10.858, -11.628, 19.19], [-12.798, -3.566, 21.272], [-8.919, -4.91, 21.272], [-13.573, -6.253, 21.272], [-9.695, -7.597, 21.272], [-14.349, -8.94, 21.272], [-10.47, -10.284, 21.272], [-15.125, -11.628, 21.272], [-11.246, -12.971, 21.272], [-10.47, -2.894, 21.272], [-14.349, -1.551, 21.272], [-11.246, -5.581, 21.272], [-15.125, -4.238, 21.272], [-12.022, -8.269, 21.272], [-15.9, -6.925, 21.272], [-12.798, -10.956, 21.272], [-16.676, -9.612, 21.272]]}, "structure_relaxed_by_DFT": {"cell_angstrom": [[-7.757, 2.687, 0.0], [-3.103, -10.748, 0.0], [0.0, 0.0, 26.772]], "elements": ["Ta", "Ta", "Ta", "Ta", "Ta", "Ta", "Ta", "Ta", "Ta", "Ta", "Ta", "C", "C", "C", "C", "C", "C", "C", "C", "C", "C", "C", "Ta", "Ta", "Ta", "Ta", "Ta", "Ta", "Ta", "Ta", "Ta", "Ta", "Ta", "Ta", "Ta", "Ta", "Ta", "Ta", "Ta", "Ta", "Ta", "Ta", "Ta", "Ta", "C", "C", "C", "C", "C", "C", "C", "C", "C", "C", "C", "Ta", "Ta", "Ta", "Ta", "Ta", "Ta", "Ta", "Ta", "Ta", "Ta", "Ta", "Cr", "Cr", "Cr", "Cr", "Cr", "Cr", "Cr", "Cr", "Cr", "Cr", "Cr", "Cr", "Cr", "Cr", "Cr", "Cr", "Cr", "Cr", "Cr", "Cr", "Cr", "Cr", "Cr", "Cr", "Cr", "Cr", "Cr", "Cr", "Cr", "Cr", "Cr", "Cr", "Cr", "Cr", "Cr", "Cr", "Cr", "Cr", "Cr", "Cr", "Cr", "Cr", "Cr", "Cr", "Cr", "Cr", "Cr", "Cr", "Cr", "Cr", "Cr", "Cr", "Cr", "Cr", "Cr", "Cr", "Cr", "Cr", "Cr", "Cr", "Cr", "Cr", "Cr", "Cr"], "positions_angstrom": [[-6.204, -7.166, 5.5], [-9.307, -7.166, 5.5], [-4.653, -4.479, 5.5], [-7.756, -4.479, 5.5], [-3.101, -7.166, 5.5], [-3.101, -1.792, 5.5], [-6.204, -1.792, 5.5], [-1.55, -4.479, 5.5], [-4.653, -9.854, 5.5], [-4.653, 0.895, 5.5], [-7.756, 0.895, 5.5], [-4.654, -8.062, 6.71], [-7.756, -8.062, 6.71], [-3.102, -5.375, 6.71], [-6.205, -5.375, 6.71], [-9.308, -5.375, 6.71], [-1.551, -2.688, 6.71], [-4.654, -2.688, 6.71], [-7.756, -2.688, 6.71], [-7.756, 2.687, 6.71], [-3.102, -0.0, 6.71], [-6.205, -0.0, 6.71], [-7.757, -6.27, 7.956], [-3.103, -8.957, 7.956], [-6.206, -3.583, 7.956], [-9.308, -3.583, 7.956], [-4.654, -6.27, 7.956], [-4.654, -0.896, 7.956], [-7.757, -0.896, 7.956], [-3.103, -3.583, 7.956], [-6.206, -8.957, 7.956], [-6.206, 1.791, 7.956], [-1.551, -0.896, 7.956], [-6.206, -7.177, 10.394], [-9.308, -7.162, 10.397], [-4.655, -4.478, 10.4], [-7.763, -4.467, 10.41], [-3.098, -7.154, 10.386], [-3.094, -1.793, 10.424], [-6.218, -1.796, 10.443], [-1.54, -4.457, 10.432], [-4.642, -9.868, 10.404], [-4.653, 0.88, 10.412], [-7.751, 0.889, 10.448], [-4.649, -8.053, 11.609], [-7.752, -8.08, 11.605], [-3.111, -5.361, 11.638], [-6.219, -5.392, 11.614], [-9.304, -5.367, 11.631], [-1.551, -2.666, 11.708], [-4.672, -2.704, 11.653], [-7.768, -2.693, 11.694], [-3.074, -10.73, 11.66], [-3.104, 0.001, 11.638], [-6.202, -0.013, 11.677], [-7.762, -6.325, 12.87], [-3.106, -8.886, 12.885], [-6.215, -3.664, 12.918], [-9.362, -3.573, 12.9], [-4.673, -6.266, 12.887], [-4.646, -0.91, 12.897], [-7.763, -0.903, 12.992], [-3.134, -3.568, 12.903], [-6.177, -8.95, 12.886], [-6.165, 1.804, 12.893], [-1.542, -0.806, 12.93], [-10.84, -4.299, 15.228], [-14.638, -2.792, 15.253], [-11.772, -7.009, 15.259], [-15.559, -5.531, 15.258], [-12.467, -9.76, 15.385], [-16.395, -8.164, 15.318], [-13.078, -12.407, 15.298], [-17.006, -10.785, 15.347], [-12.328, -2.152, 15.236], [-8.412, -3.565, 15.348], [-13.21, -4.893, 15.191], [-9.322, -6.266, 15.22], [-14.061, -7.644, 15.267], [-10.222, -8.946, 15.336], [-14.721, -10.273, 15.3], [-10.861, -11.623, 15.587], [-12.785, -3.566, 17.368], [-8.906, -4.919, 17.38], [-13.603, -6.242, 17.379], [-9.728, -7.58, 17.383], [-14.376, -8.93, 17.415], [-10.494, -10.26, 17.48], [-15.108, -11.632, 17.404], [-11.232, -12.989, 17.474], [-10.459, -2.916, 17.393], [-14.312, -1.547, 17.409], [-11.267, -5.586, 17.362], [-15.126, -4.224, 17.367], [-12.07, -8.264, 17.417], [-15.93, -6.897, 17.404], [-12.825, -10.967, 17.468], [-16.656, -9.601, 17.465], [-10.866, -4.234, 19.517], [-14.744, -2.891, 19.517], [-11.641, -6.922, 19.517], [-15.52, -5.578, 19.517], [-12.417, -9.609, 19.517], [-16.295, -8.265, 19.517], [-13.193, -12.296, 19.517], [-17.071, -10.952, 19.517], [-12.417, -2.219, 19.517], [-8.538, -3.563, 19.517], [-13.193, -4.906, 19.517], [-9.314, -6.25, 19.517], [-13.968, -7.593, 19.517], [-10.09, -8.937, 19.517], [-14.744, -10.28, 19.517], [-10.866, -11.624, 19.517], [-12.805, -3.563, 21.599], [-8.926, -4.906, 21.599], [-13.58, -6.25, 21.599], [-9.702, -7.593, 21.599], [-14.356, -8.937, 21.599], [-10.478, -10.28, 21.599], [-15.132, -11.624, 21.599], [-11.253, -12.968, 21.599], [-10.478, -2.891, 21.599], [-14.356, -1.547, 21.599], [-11.253, -5.578, 21.599], [-15.132, -4.234, 21.599], [-12.029, -8.265, 21.599], [-15.908, -6.922, 21.599], [-12.805, -10.952, 21.599], [-16.683, -9.609, 21.599]]}, "notes_on_the_results": {"warnings": ["To fit the cell, the film's area is reduced by over 5%. The metal's surface energy is that strained film's. The comparison with measurements used unstrained ones, so it doesn't test this one.", "The work to part, the contact angle and any cap on the work of adhesion are the strained film's too. A thick film or a drop would shed the strain, and its values would need a less strained cell."]}, "run_times": ["search of a film's placings with PET-MAD (130 atoms): 43 s on 16 vCPUs (Intel Xeon).", "r²SCAN+rVV10 relaxation of a slab in our DFT code (130 atoms): 693 s on 60 vCPUs (AMD EPYC).", "r²SCAN+rVV10 relaxation of a slab in our DFT code, 5 runs (64 to 66 atoms): 59 to 196 s each on 16 vCPUs (AMD EPYC).", "r²SCAN+rVV10 relaxation of a metal's crystal and slab in our DFT code, 2 runs (16 atoms): 45 to 143 s each on 16 vCPUs (AMD EPYC)."]}